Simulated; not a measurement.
{"film": "amorphous In–Ga–Zn oxide (In:Ga:Zn = 4:1:1)", "defect": "one added H", "method": "Plane-wave PAW DFT in VASP 6.6.1, with the potentials In_d, Ga_d_GW, Zn, O and H, at 450 eV, in a periodic amorphous cell of about 72 metal atoms, made self-consistent at the one k-point (¼, ¼, ¼). Each run begins with a rough one in PBEsol, which in a charged cell gives a BRMIX warning, as it starts from neutral atoms. Every run is a single point at a structure that r²SCAN relaxed in our DFT code, in a cell that a learned potential had quenched. A defect's structure is a minimum from a search about one site. It needn't be the lowest there, nor its charge the stable one. The cell has one defect for about 100 O, and a uniform background cancels any charge. Its O are matched to the perfect film's by the least movement, which also names any vacant site, and a distance from the defect is from the nearest of that site and its H. r²SCAN and LAK are meta-GGAs, and HSE06 is a screened hybrid. A quadrupole coupling, as NMR sees it, is C_Q = eQV_zz/h, where V_zz is the largest principal value in size of the electric field gradient at the nucleus, with the atoms at rest and no spin. η is that tensor's asymmetry, from 0 to 1, and near 1 the sign of C_Q means little. Q is 2.85783 for ²H, −25.58 for ¹⁷O, 772 for ¹¹⁵In, 107 for ⁷¹Ga and 122 for ⁶⁷Zn, in mb (Pyykkö, Mol. Phys. 116, 1328, 2018), the last good to 8%. The cores are frozen, so their polarisation is left out. The atoms described are any H, any hydroxyl's O, the nearest metal to any H on metal and, where electrons are trapped, the nearby metal or pair of metals whose spheres gain most s electrons in r²SCAN. Beside an H, those must also match the metals that hold the electrons in our DFT code. If that leaves no O or no metal, the most changed one is added, which is that within 4 Å whose 1s level the defect moves most, up or down. In, Ga and Zn count as bonded to O within 2.65, 2.35 and 2.5 Å, and to H within 2.45, 2.2 and 2.25, and H to O within 1.3.", "film's_making": "The film is modelled by 7 cubic, periodic and stoichiometric cells of 174 atoms, with no surface and no hydrogen of their own. A learned potential cooled each from a melt, at 10 K/ps from 1,900 to 700 K, at no pressure. 1 more of this film's cells was dropped for beginning to crystallise. r²SCAN relaxed the cells to zero pressure, though a cube keeps a shear stress of about 1 GPa, and aged them: it put a vacancy (neutral, and +2) or a proton at each O, or a hydride beside each metal atom, relaxed, undid that and relaxed again, and kept any form that was over 0.04 eV lower with no O–O or metal–metal bond. A wider search can still find lower ones. A sputtered or ALD film isn't made so, and its structure may differ.", "known_errors": "Against PySCF's r²SCAN with all electrons in 11 small molecules, the gradients at In, Ga and Zn were on average 10 to 12% too small with the usual potentials, and 2 to 4% with semicore ones, which free the next s and p shells. With either they were about 4% too small at O, and 3% too large at H. In four cells of amorphous InGaZnO₄, semicore potentials raised In's by 10%, Ga's by 9% and Zn's by 4%. No value here is corrected for that. In five defects' cells with the usual potentials, a cutoff of 600 eV or four k-points moved an element's in r²SCAN by under 1% on average. No larger cell was tried, and no second code has repeated a film.", "lab_check": "Against seven measured couplings of Zn, Ga and O in crystalline oxides and hydroxides, r²SCAN's median miss was 20%, which misses our bar of 15%, LAK's 20% and HSE06's 18%. r²SCAN's were 20 to 26% too small at three Ga, 43% at the one Zn, and up to 17% too large at three O. With semicore potentials, which we tried afterwards, its median miss was 18%. We found none at In or H, or in a film.", "series": "Quadrupole couplings: added H atoms in amorphous In–Ga–Zn oxide (In:Ga:Zn = 4:1:1)", "cell": {"name": "cell 1, site 98", "atoms_with_no_defect": "In48 Ga12 Zn12 O102", "side_Å": 13.16, "film's_density_g/cm³": 6.37}, "charge": "−1", "hydrogen_is": "H on metal", "atoms_within_4_Å_of_the_defect_or_described_below,_by_their_numbers_in_this_cell,_xyz_in_Å": "H 174: 0.00 0.00 0.00; In 12: -0.05 -1.75 0.45; In 0: 1.02 1.58 -0.73; In 7: -2.23 0.75 0.48; O 117: 1.16 -0.15 -2.12; O 98: -0.95 2.38 -0.04; O 143: 0.93 -0.98 2.20; O 169: -2.07 -1.27 0.97; O 136: -2.17 0.11 -1.61; O 106: 1.39 2.10 1.25; In 35: -0.75 0.25 -3.09; O 124: -1.56 1.24 2.56; O 119: 0.28 -3.05 -1.22; O 154: -0.13 2.26 -2.55; In 20: -0.32 -0.14 3.54; In 23: -0.38 2.98 1.92; O 93: 2.99 1.96 -1.34; O 149: 0.39 -3.57 1.44; In 22: 1.26 -2.20 -2.98", "about_this_form": ["This form is a minimum in r²SCAN, but not in HSE06. Relaxing it in HSE06 in our DFT code led to another structure, with a move of 0.8 Å. All values here, HSE06's included, are at r²SCAN's structure.", "This form came from a search for H on metal, which usually isn't the lowest at this charge: in r²SCAN a hydroxyl beside a metal–metal bond is often lower.", "The film doesn't go back once this defect is undone, so its changes include a lasting rearrangement."], "nuclei": [{"nucleus": "²H of atom 174", "is": "an H on metal", "neighbours_(and_how_many_O_each_metal_has)": "In at 1.81 Å (4 O), In at 2.02 Å (5 O), In at 2.40 Å (5 O); nearest O at 2.42 and 2.56 Å", "C_Q_MHz": {"r²SCAN": 0.064, "LAK": 0.067, "HSE06": 0.066}, "η": {"r²SCAN": 0.33, "LAK": 0.32, "HSE06": 0.33}}, {"nucleus": "¹⁷O of atom 93", "is": "the most changed O within 4 Å", "neighbours_(and_how_many_O_each_metal_has)": "Zn at 1.98 Å (4 O), In at 2.10 Å (5 O), Zn at 2.12 Å (5 O), In at 2.26 Å (6 O)", "from_the_defect_Å": 3.82, "in_the_perfect_film": "Zn at 2.04 Å (4 O), In at 2.09 Å (5 O), In at 2.18 Å (5 O), Zn at 2.28 Å (5 O)", "moved_from_there_Å": 0.18, "in_the_perfect_film_in_r²SCAN": {"C_Q_MHz": 1.76, "η": 0.6}, "C_Q_MHz": {"r²SCAN": 2.24, "LAK": 2.1, "HSE06": 2.27}, "η": {"r²SCAN": 0.69, "LAK": 0.64, "HSE06": 0.78}}, {"nucleus": "¹¹⁵In of atom 12", "is": "the nearest metal to an H on metal", "neighbours": "O at 2.12, 2.14, 2.15 and 2.15 Å; H at 1.81 Å; nearest metal In at 3.17 Å", "from_the_defect_Å": 1.81, "in_the_perfect_film": "O at 2.13, 2.13, 2.13, 2.15 and 2.17 Å; nearest metal Zn at 3.18 Å", "moved_from_there_Å": 0.23, "in_the_perfect_film_in_r²SCAN": {"C_Q_MHz": 212, "η": 0.39}, "C_Q_MHz": {"r²SCAN": 262, "LAK": 260, "HSE06": 272}, "η": {"r²SCAN": 0.97, "LAK": 0.98, "HSE06": 0.98}}], "other_atoms_within_4_Å": {"columns": "the atom (and its neighbours), its distance from the defect in Å, C_Q in MHz in the perfect film in r²SCAN, the same here in r²SCAN, LAK and HSE06, and η here in r²SCAN", "rows": ["In 0 (5 O and 1 H, was 5 O) 2.02 282 283 279 300 0.40", "In 7 (5 O and 1 H, was 5 O) 2.40 -251 -236 -232 -248 0.43", "O 117 (In4, was In3) 2.42 4.42 2.81 2.62 2.98 0.40", "O 98 (In4) 2.56 -1.39 -1.32 -1.24 -1.41 0.74", "O 143 (In3) 2.58 5.31 4.63 -4.35 4.82 0.98", "O 169 (In2Ga) 2.62 5.74 5.03 4.68 5.24 0.32", "O 136 (In2Ga) 2.70 4.92 5.79 5.40 6.03 0.27", "O 106 (In3) 2.81 4.76 4.89 4.41 5.19 0.30", "In 35 (5 O) 3.19 266 234 231 246 0.20", "O 124 (In4) 3.24 -1.53 1.62 1.53 1.72 1.00", "O 119 (In3Zn) 3.30 2.28 2.88 2.77 2.99 0.44", "O 154 (In3Ga) 3.41 1.64 1.89 1.87 1.94 0.80", "In 20 (4 O) 3.55 -256 -263 -259 -280 0.74", "In 23 (5 O) 3.57 230 200 198 210 0.80", "O 149 (In3Zn) 3.87 1.82 2.33 2.18 2.39 0.56", "In 22 (6 O, was 5 O) 3.91 226 -206 -205 -219 0.46"]}, "run_times": ["r²SCAN ground state, with core levels and field gradients, in VASP, 2 runs (174 to 175 atoms): 475 to 592 s each on 16 vCPUs (Intel Xeon).", "LAK ground state, with core levels and field gradients, in VASP (175 atoms): 779 s on 16 vCPUs (Intel Xeon).", "HSE06 ground state, with core levels and field gradients, in VASP (175 atoms): 4,485 s on 16 vCPUs (AMD EPYC)."]}